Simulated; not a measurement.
{"formula": "BiV3O9", "space_group": "C222_1", "property": "infrared spectrum", "method": {"name": "r²SCAN, from the harmonic vibrations at Γ and the Born charges", "program": "dft", "known_error": "In our tests of r²SCAN on 200 measured infrared and Raman lines of 41 crystals, half of the frequencies were within 1.6% and nine in ten within 7%, soft ones worst, but no intensity was compared with a measurement."}, "notes": ["By symmetry, the optical modes are 18A, seen in Raman spectra alone; and 20B1 + 19B2 + 18B3, seen in both Raman and infrared spectra.", "Only a few kinds of bond are examined in naming a mode's motion, so it may also stretch others.", "The lines are at their harmonic, transverse frequencies, and a negative one is imaginary. Stability away from Γ wasn't calculated. Intensities are areas, averaged over directions and for a mole of the formula as it's written. A relative one has the largest as 100, and is null where symmetry forbids the line. Brackets give the direction of the field that is absorbed. Only the main shares of the kinetic energy are given.", "The values leave out spin–orbit coupling.", "The remaining notes are on the crystal's structure and ground state.", "With spin–orbit coupling a gap in r²SCAN is usually too narrow, so it needn't be nearer the real one than the gap without."], "caution": "Some of these results are doubtful; see the notes after them.", "structure": {"cell": {"a": 8.997, "b": 11.779, "c": 7.521}, "sites": [["Bi", "4a", 0.1235, 0, 0], ["V", "4a", 0.7429, 0, 0], ["V", "8c", 0.0279, 0.3239, 0.468], ["O", "4b", 0, 0.3719, 0.25], ["O", "8c", 0.0147, 0.186, 0.4767], ["O", "8c", 0.1265, 0.3884, 0.9262], ["O", "8c", 0.1513, 0.0259, 0.6783], ["O", "8c", 0.1939, 0.3729, 0.5366]], "relaxed_in": "r²SCAN", "starting_structure": "a calculated one from the Alexandria database"}, "values": {"infrared_active_lines": 57, "strongest_line_cm-1": null, "as_calculated_for_the_unstable_structure": {"strongest_line_cm-1": 851, "its_intensity_km_per_mol": 3477, "total_intensity_km_per_mol": 17003, "highest_polar_longitudinal_frequency_cm-1": 1040, "lines": [{"frequency_cm-1": -44, "symmetry": "B1 (∥ c)", "relative_intensity": 14, "raman_active": true, "kinetic_energy": "Bi 40%, O 38%, V 23%"}, {"frequency_cm-1": -15, "symmetry": "B2 (∥ b)", "relative_intensity": 0, "raman_active": true, "kinetic_energy": "Bi 75%, O 19%"}, {"frequency_cm-1": 31, "symmetry": "B1 (∥ c)", "relative_intensity": 0, "raman_active": true, "kinetic_energy": "O 44%, V 40%, Bi 16%"}, {"frequency_cm-1": 39, "symmetry": "B1 (∥ c)", "relative_intensity": 0, "raman_active": true, "kinetic_energy": "O 53%, Bi 39%"}, {"frequency_cm-1": 54, "symmetry": "B2 (∥ b)", "relative_intensity": 0, "raman_active": true, "kinetic_energy": "O 80%"}, {"frequency_cm-1": 59, "symmetry": "A", "relative_intensity": null, "raman_active": true, "kinetic_energy": "Bi 74%"}, {"frequency_cm-1": 65, "symmetry": "B3 (∥ a)", "relative_intensity": 0, "raman_active": true, "kinetic_energy": "O 55%, V 44%"}, {"frequency_cm-1": 68, "symmetry": "B1 (∥ c)", "relative_intensity": 0, "raman_active": true, "kinetic_energy": "O 47%, Bi 32%, V 21%"}, {"frequency_cm-1": 73, "symmetry": "B2 (∥ b)", "relative_intensity": 4, "raman_active": true, "kinetic_energy": "O 41%, Bi 37%, V 21%"}, {"frequency_cm-1": 87, "symmetry": "B1 (∥ c)", "relative_intensity": 0, "raman_active": true, "kinetic_energy": "O 81%, V 16%"}, {"frequency_cm-1": 92, "symmetry": "A", "relative_intensity": null, "raman_active": true, "kinetic_energy": "O 75%, V 25%"}, {"frequency_cm-1": 94, "symmetry": "B3 (∥ a)", "relative_intensity": 4, "raman_active": true, "kinetic_energy": "O 51%, Bi 28%, V 21%"}, {"frequency_cm-1": 100, "symmetry": "B2 (∥ b)", "relative_intensity": 7, "raman_active": true, "kinetic_energy": "O 47%, Bi 31%, V 21%"}, {"frequency_cm-1": 104, "symmetry": "B1 (∥ c)", "relative_intensity": 0, "raman_active": true, "kinetic_energy": "O 44%, V 40%, Bi 16%"}, {"frequency_cm-1": 106, "symmetry": "A", "relative_intensity": null, "raman_active": true, "kinetic_energy": "O 49%, V 33%, Bi 18%"}, {"frequency_cm-1": 113, "symmetry": "B2 (∥ b)", "relative_intensity": 4, "raman_active": true, "kinetic_energy": "O 58%, V 40%"}, {"frequency_cm-1": 118, "symmetry": "B3 (∥ a)", "relative_intensity": 6, "raman_active": true, "kinetic_energy": "O 53%, V 25%, Bi 22%"}, {"frequency_cm-1": 130, "symmetry": "B1 (∥ c)", "relative_intensity": 0, "raman_active": true, "kinetic_energy": "O 66%, V 24%"}, {"frequency_cm-1": 133, "symmetry": "B2 (∥ b)", "relative_intensity": 1, "raman_active": true, "kinetic_energy": "O 74%, V 26%"}, {"frequency_cm-1": 147, "symmetry": "A", "relative_intensity": null, "raman_active": true, "kinetic_energy": "O 57%, V 39%"}, {"frequency_cm-1": 153, "symmetry": "B3 (∥ a)", "relative_intensity": 9, "raman_active": true, "kinetic_energy": "O 54%, V 40%"}, {"frequency_cm-1": 179, "symmetry": "A", "relative_intensity": null, "raman_active": true, "kinetic_energy": "O 91%"}, {"frequency_cm-1": 190, "symmetry": "B2 (∥ b)", "relative_intensity": 0, "raman_active": true, "kinetic_energy": "O 74%, V 26%"}, {"frequency_cm-1": 192, "symmetry": "B1 (∥ c)", "relative_intensity": 0, "raman_active": true, "kinetic_energy": "O 87%"}, {"frequency_cm-1": 201, "symmetry": "B3 (∥ a)", "relative_intensity": 1, "raman_active": true, "kinetic_energy": "O 92%"}, {"frequency_cm-1": 206, "symmetry": "B3 (∥ a)", "relative_intensity": 0, "raman_active": true, "kinetic_energy": "O 94%"}, {"frequency_cm-1": 219, "symmetry": "B1 (∥ c)", "relative_intensity": 2, "raman_active": true, "kinetic_energy": "O 82%, V 18%"}, {"frequency_cm-1": 219, "symmetry": "B3 (∥ a)", "relative_intensity": 0, "raman_active": true, "kinetic_energy": "O 78%, V 21%"}, {"frequency_cm-1": 219, "symmetry": "A", "relative_intensity": null, "raman_active": true, "kinetic_energy": "O 83%, V 16%"}, {"frequency_cm-1": 224, "symmetry": "B2 (∥ b)", "relative_intensity": 2, "raman_active": true, "kinetic_energy": "O 74%, V 26%"}, {"frequency_cm-1": 240, "symmetry": "B1 (∥ c)", "relative_intensity": 2, "raman_active": true, "kinetic_energy": "O 63%, V 37%"}, {"frequency_cm-1": 242, "symmetry": "B2 (∥ b)", "relative_intensity": 0, "raman_active": true, "kinetic_energy": "O 87%"}, {"frequency_cm-1": 246, "symmetry": "A", "relative_intensity": null, "raman_active": true, "kinetic_energy": "O 89%"}, {"frequency_cm-1": 260, "symmetry": "A", "relative_intensity": null, "raman_active": true, "kinetic_energy": "O 81%, V 19%"}, {"frequency_cm-1": 261, "symmetry": "B1 (∥ c)", "relative_intensity": 0, "raman_active": true, "kinetic_energy": "O 94%"}, {"frequency_cm-1": 270, "symmetry": "B2 (∥ b)", "relative_intensity": 1, "raman_active": true, "kinetic_energy": "O 89%"}, {"frequency_cm-1": 274, "symmetry": "B3 (∥ a)", "relative_intensity": 0, "raman_active": true, "kinetic_energy": "O 97%"}, {"frequency_cm-1": 301, "symmetry": "B2 (∥ b)", "relative_intensity": 2, "raman_active": true, "kinetic_energy": "O 88%"}, {"frequency_cm-1": 304, "symmetry": "B1 (∥ c)", "relative_intensity": 0, "raman_active": true, "kinetic_energy": "O 79%, V 21%"}, {"frequency_cm-1": 309, "symmetry": "B3 (∥ a)", "relative_intensity": 0, "raman_active": true, "kinetic_energy": "O 83%, V 17%"}, {"frequency_cm-1": 310, "symmetry": "A", "relative_intensity": null, "raman_active": true, "kinetic_energy": "O 97%"}, {"frequency_cm-1": 334, "symmetry": "B1 (∥ c)", "relative_intensity": 1, "raman_active": true, "kinetic_energy": "O 91%"}, {"frequency_cm-1": 334, "symmetry": "A", "relative_intensity": null, "raman_active": true, "kinetic_energy": "O 73%, V 27%"}, {"frequency_cm-1": 335, "symmetry": "B2 (∥ b)", "relative_intensity": 2, "raman_active": true, "kinetic_energy": "O 66%, V 33%"}, {"frequency_cm-1": 339, "symmetry": "B3 (∥ a)", "relative_intensity": 2, "raman_active": true, "kinetic_energy": "O 90%"}, {"frequency_cm-1": 346, "symmetry": "B2 (∥ b)", "relative_intensity": 0, "raman_active": true, "kinetic_energy": "O 93%"}, {"frequency_cm-1": 350, "symmetry": "A", "relative_intensity": null, "raman_active": true, "kinetic_energy": "O 86%"}, {"frequency_cm-1": 356, "symmetry": "A", "relative_intensity": null, "raman_active": true, "kinetic_energy": "O 90%"}, {"frequency_cm-1": 369, "symmetry": "B3 (∥ a)", "relative_intensity": 0, "raman_active": true, "kinetic_energy": "O 82%, V 18%"}, {"frequency_cm-1": 376, "symmetry": "B1 (∥ c)", "relative_intensity": 0, "raman_active": true, "kinetic_energy": "O 81%, V 19%"}, {"frequency_cm-1": 386, "symmetry": "B3 (∥ a)", "relative_intensity": 1, "raman_active": true, "kinetic_energy": "O 78%, V 21%"}, {"frequency_cm-1": 531, "symmetry": "A", "relative_intensity": null, "raman_active": true, "kinetic_energy": "O 53%, V 47%"}, {"frequency_cm-1": 531, "symmetry": "B2 (∥ b)", "relative_intensity": 2, "raman_active": true, "kinetic_energy": "V 51%, O 49%"}, {"frequency_cm-1": 561, "symmetry": "B3 (∥ a)", "relative_intensity": 0, "raman_active": true, "kinetic_energy": "O 68%, V 32%"}, {"frequency_cm-1": 590, "symmetry": "A", "relative_intensity": null, "raman_active": true, "kinetic_energy": "O 56%, V 44%"}, {"frequency_cm-1": 602, "symmetry": "B1 (∥ c)", "relative_intensity": 4, "raman_active": true, "kinetic_energy": "O 55%, V 45%", "motion": "stretches V–O"}, {"frequency_cm-1": 632, "symmetry": "B2 (∥ b)", "relative_intensity": 6, "raman_active": true, "kinetic_energy": "V 51%, O 49%", "motion": "stretches V–O"}, {"frequency_cm-1": 676, "symmetry": "B1 (∥ c)", "relative_intensity": 22, "raman_active": true, "kinetic_energy": "O 82%, V 18%", "motion": "stretches V–O"}, {"frequency_cm-1": 732, "symmetry": "B2 (∥ b)", "relative_intensity": 24, "raman_active": true, "kinetic_energy": "O 74%, V 26%", "motion": "stretches V–O"}, {"frequency_cm-1": 743, "symmetry": "B3 (∥ a)", "relative_intensity": 33, "raman_active": true, "kinetic_energy": "O 73%, V 27%", "motion": "stretches V–O"}, {"frequency_cm-1": 770, "symmetry": "A", "relative_intensity": null, "raman_active": true, "kinetic_energy": "O 69%, V 31%", "motion": "stretches V–O"}, {"frequency_cm-1": 798, "symmetry": "B1 (∥ c)", "relative_intensity": 87, "raman_active": true, "kinetic_energy": "O 61%, V 38%", "motion": "stretches V–O"}, {"frequency_cm-1": 811, "symmetry": "B1 (∥ c)", "relative_intensity": 0, "raman_active": true, "kinetic_energy": "O 64%, V 36%", "motion": "stretches V–O"}, {"frequency_cm-1": 824, "symmetry": "B2 (∥ b)", "relative_intensity": 2, "raman_active": true, "kinetic_energy": "O 60%, V 39%", "motion": "stretches V–O"}, {"frequency_cm-1": 851, "symmetry": "B3 (∥ a)", "relative_intensity": 100, "raman_active": true, "kinetic_energy": "O 68%, V 32%", "motion": "stretches V–O"}, {"frequency_cm-1": 857, "symmetry": "A", "relative_intensity": null, "raman_active": true, "kinetic_energy": "O 67%, V 33%", "motion": "stretches V–O"}, {"frequency_cm-1": 867, "symmetry": "B2 (∥ b)", "relative_intensity": 90, "raman_active": true, "kinetic_energy": "O 68%, V 31%", "motion": "stretches V–O"}, {"frequency_cm-1": 888, "symmetry": "B1 (∥ c)", "relative_intensity": 11, "raman_active": true, "kinetic_energy": "O 68%, V 32%", "motion": "stretches V–O"}, {"frequency_cm-1": 903, "symmetry": "B3 (∥ a)", "relative_intensity": 2, "raman_active": true, "kinetic_energy": "O 74%, V 26%", "motion": "stretches V–O"}, {"frequency_cm-1": 913, "symmetry": "B3 (∥ a)", "relative_intensity": 7, "raman_active": true, "kinetic_energy": "O 89%", "motion": "stretches V–O"}, {"frequency_cm-1": 914, "symmetry": "A", "relative_intensity": null, "raman_active": true, "kinetic_energy": "O 92%", "motion": "stretches V–O"}, {"frequency_cm-1": 968, "symmetry": "B2 (∥ b)", "relative_intensity": 21, "raman_active": true, "kinetic_energy": "O 81%, V 19%", "motion": "stretches V–O"}, {"frequency_cm-1": 971, "symmetry": "B1 (∥ c)", "relative_intensity": 5, "raman_active": true, "kinetic_energy": "O 93%", "motion": "stretches V–O"}, {"frequency_cm-1": 979, "symmetry": "B3 (∥ a)", "relative_intensity": 0, "raman_active": true, "kinetic_energy": "O 92%", "motion": "stretches V–O"}, {"frequency_cm-1": 990, "symmetry": "A", "relative_intensity": null, "raman_active": true, "kinetic_energy": "O 80%, V 20%", "motion": "stretches V–O"}]}}, "ground_state": {"method": "r²SCAN", "program": "dft", "energy_above_hull_meV_per_atom": 45, "magnetic_order": "none"}, "notes_on_the_results": {"notes": ["The second strongest line, at 867 cm⁻¹, is 90% as strong as the strongest, so a small error could make them change places. No line or strength counts as a value, since the structure is unstable.", "The Born charges, as means over directions and each element's atoms, are 6.12 for Bi, 4.31 for V and −2.12 for O. A line's dipole needn't follow from the mean Born charges, since their principal values run from −4.91 to −0.43 for O.", "An imaginary frequency means that in r²SCAN the crystal would distort along that vibration. Moving the atoms along the vibration at 44i cm⁻¹ would lower the space group to P2_1.", "The remaining notes are on the crystal's structure and ground state.", "Without spin–orbit coupling, a wide gap in r²SCAN of an oxide of Bi is typically within about 10% of the measured edge of absorption."]}, "run_times": {"this_property": ["r²SCAN DFPT Γ-point phonons, permittivity and Born charges with their ground state (26 atoms, 36 k-points, further k-points of its own for the field's response): 4.7 min on 4 vCPUs (AMD EPYC)."]}}